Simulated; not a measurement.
{"formula": "Zr4SiC3", "space_group": "P6_3/mmc", "property": "surface energy and work function", "of": {"face": "(1 0 -1 0)", "termination": "Si (out of Zr2SiC2), with 2 Zr (out of Zr4C2) at 0.97 Å, 2 C (out of Zr2SiC2) at 1.93 Å, Zr2Si (out of Zr2SiC2) at 2.90 Å, Zr2C2 (out of Zr4C2) at 3.87 Å, Zr2C2 (out of Zr2SiC2) at 4.83 Å and Zr2SiC2 at 5.80 Å beneath it as cut"}, "method": {"name": "r²SCAN on a slab", "program": "dft", "known_error": "In our r²SCAN tests, work functions were 0.2 eV too low on average and up to 0.7 (37 faces of 16 crystals), and five elements' mean surface energies within 21% of measurement; compounds' are untested."}, "notes": ["The surface stress is rough: in our test on one face of a metal, it went from 0.8 to 1.9 N/m with the mesh and the thickness.", "The cut isn't flat, but goes round some atoms.", "The cut breaks 34.6 Zr–Zr (3.27 to 3.35 Å), 14.8 Zr–C (2.27 to 2.41 Å) and 4.9 Zr–Si (2.85 Å) bonds per nm², for the two new faces together.", "The slab is bare and stoichiometric. A learned potential (PET-OMat) chose its cut and starting positions, from which r²SCAN relaxed it. A reconstruction may have been missed, and no other thickness was tried."], "structure": {"cell": {"a": 3.348, "c": 24.207}, "sites": [["Zr", "4e", 0, 0, 0.1638], ["Zr", "4f", "1/3", "2/3", 0.0545], ["Si", "2c", "1/3", "2/3", 0.25], ["C", "2a", 0, 0, 0], ["C", "4f", "1/3", "2/3", 0.6143]], "relaxed_in": "r²SCAN", "starting_structure": "a calculated one from the Open Quantum Materials Database", "slab": {"atoms": 64, "thickness_A": 11.6, "surface_cell": {"a": 3.35, "b": 24.21, "gamma": 90.0}}}, "values": {"surface_energy_J_per_m2": 1.9, "work_function_eV": 3.28, "tensile_surface_stress_averaged_over_directions_N_per_m": 1.5, "outer_atoms_move_out_from_slab_middle_A": {"Si": -0.84}}, "ground_state": {"method": "r²SCAN", "program": "dft", "energy_above_hull_meV_per_atom": 54, "magnetic_order": "none"}, "notes_on_the_results": {"notes": ["Relaxing forms new Si–Si bonds of 2.47 Å."]}, "run_times": {"this_property": ["The learned potential PET-OMat, first guess at the structure, which DFT may not use (16 atoms): 13 s on 4 vCPUs (AMD EPYC).", "The learned potential PET-OMat, screening and relaxations of candidate slabs, 4 runs: from 50 s (at most 112 atoms, 1 face) to 3.8 min (at most 200 atoms, 4 faces) on 16 vCPUs (AMD EPYC), summing to 9.2 min.", "r²SCAN relaxation in a fixed cell, 2 runs (cell with vacuum): 72 s (32 atoms, 77 k-points, 7 steps) and 98 s (64 atoms, 22 k-points, 6 steps) on 16 vCPUs.", "r²SCAN relaxation in a fixed cell (64 atoms, 22 k-points, cell with vacuum, 7 steps): 7 s on one H100 GPU.", "r²SCAN single point, 4 runs: from 39 s (16 atoms, 1,173 k-points) to 76 s (32 atoms, 170 k-points, cell with vacuum) on 16 vCPUs (AMD EPYC), summing to 3.7 min.", "r²SCAN single point, 2 runs: 4 s (32 atoms, 510 k-points) and 6 s (64 atoms, 51 k-points, cell with vacuum) on one H100 GPU.", "Together these used 4.2 vCPU-hours and 17 s of an H100.", "These runs were for 3 cuts of its faces together."]}}